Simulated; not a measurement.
{"formula": "Sr2AuSn", "space_group": "P4/mmm", "property": "Mössbauer parameters", "of": {"nucleus": "197Au"}, "method": {"name": "r²SCAN", "program": "dft", "known_error": "Those of linear gold(I) were 11 to 38% too small, and those of square-planar gold(III) up to 1.9 mm/s off, most of all where the measured one is near zero."}, "notes": ["Spin–orbit coupling is left out, which can move the gradients at and beside Au and Sn. In our tests it moved some heavy elements' by next to nothing, and Bi's in Bi₂Se₃ by over half.", "The line was fitted to shifts from −1.47 to +2.45 mm/s, so one outside that range may be further off."], "values": {"sites": {"Au": {"isomer_shift_mm_per_s": null, "quadrupole_splitting_mm_per_s": 0.74, "Vzz_1e21_V_per_m2": 7.01, "asymmetry": 0, "Vzz_axis": "along c"}}}, "structure": {"cell": {"a": 3.799, "c": 8.353}, "sites": [["Sr", "2g", 0, 0, 0.2322], ["Au", "1c", 0.5, 0.5, 0], ["Sn", "1d", 0.5, 0.5, 0.5]], "relaxed_in": "r²SCAN", "starting_structure": "a calculated one from the Alexandria database"}, "ground_state": {"method": "r²SCAN", "program": "dft", "energy_above_hull_meV_per_atom": 72, "magnetic_order": "none"}, "notes_on_the_results": {"notes": ["The parameters are for atoms at rest. Velocities are for the γ ray of 77.3 keV. The splitting has the sign of eQVzz, for the ground level's tabulated quadrupole moment Q of +547 mb (Stone, IAEA, INDC(NDS)-0833, 2021).", "At Au the isomer shift comes out as +6.98 mm/s.", "By Löwdin's projections in the DFT code, Au's d orbitals hold 9.72 electrons, and dxy + dx²−y² − (dxz + dyz)/2 − dz² is −0.01, with z along the axis of Vzz. These counts move charge from anions to cations, so they compare only between sites with like neighbours, and to about 0.03 electron. A positive imbalance makes Vzz more positive, but uneven p orbitals, which aren't counted, often outweigh it.", "The isomer shift is against a source in Pt, from the density at the nucleus by a straight line that is fitted to the measured shifts of 12 sites. It misses those by nearly a fifth of their range, so the shift isn't given as a value."]}, "run_times": {"this_property": ["r²SCAN single point with electric field gradients (4 atoms, 8,100 k-points): 1.9 min on 4 vCPUs (Intel Xeon).", "r²SCAN single point with electric field gradients on a coarser k-mesh as a check (4 atoms, 3,150 k-points): 27 s on 4 vCPUs (Intel Xeon).", "r²SCAN single point (4 atoms, 1,800 k-points): 21 s on 4 vCPUs (AMD EPYC).", "Together these used 11 vCPU-minutes."]}}